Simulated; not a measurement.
{"material": "amorphous Al₀.₇Si₀.₃O₁.₆₅ on monolayer WS₂", "family": "amorphous insulators on monolayer channels", "design": {"channel": "WS2", "host": "Al", "guest": "Si", "share": 0.3, "nitrogen": 0}, "what": "one periodic stack of amorphous Al₀.₇Si₀.₃O₁.₆₅ and monolayer WS₂, with two interfaces", "formula": "Al36W12H8O88S24Si15", "method": "A stack is periodic, with one perfect trigonal prismatic sheet of 12 formula units between the two faces of a film of the insulator. The film was melted and quenched alone by the learned potential PET-MAD, with every mass set to 25 u, and four hydrogens on each face, which extra anions balance (two H₂O in an oxide). Restraints kept it within 21 Å, the anions apart, and each hydrogen on an anion near its face. That potential, with D3's dispersion, laid the sheet on the film and set the stack's height. Then r²SCAN+rVV10 relaxed its atoms for up to about eight steps at Γ, and r²SCAN at one other k-point lined up the sheet and the film's middle by the potentials at their atoms. The insulator's edges are medians over 6 cells of the glass alone, which PET-MAD quenched and r²SCAN relaxed. They are from PBE0 with 1/ε∞ of exact exchange, in one snapshot of PET-MAD's zero-point and 300 K vibrations. The sheet is cut from the 2H crystal, as r²SCAN+rVV10 relaxes that. Its edges are the free sheet's in HSE06, each moved as spin–orbit coupling moves r²SCAN's. The code is our DFT code, but for the crystal, the spin–orbit shifts and the glass's ε∞, which are VASP's.", "check_against_measurements": {"summary": "This method failed its check, against 20 barriers for holes by photoemission on MoS₂ and WS₂ of one or more layers. A change of insulator was 1.31 eV off (root mean square), where 0.5 was allowed and predicting no change gives 1.28. The values were 1.0 eV off, and the worst, one each of TiO₂ and ZnO, 2.5 eV. Three changes of channel on silica were 0.95 eV off, against 0.57. Six conduction edges by internal photoemission were from 0.4 eV too low to 1.4 eV too high. These figures are from before hydrogen was tethered to the anions in the melt. The channel's gap, which the barrier for electrons subtracts, is unchecked, as are the density, the permittivity and the bonds.", "properties": {}}, "caveats": ["The barriers rest on the dipoles of the film's faces, which the potential and the assumed amount of hydrogen set, and the standard errors leave that out. The potential feels no long-range field, and nothing keeps a film unpolarised. So a stack's barriers are for the film's middle, between faces whose own can differ by 2 eV. An insulator that is grown on a sheet may meet it quite differently, and its screening of the sheet's gap isn't included.", "A stack has a gap if r²SCAN gives it over 0.3 eV at its one k-point. The others are averaged in, and the mean is unsound if they are the majority.", "By our own rule, a cell is partly crystallised if its cations' strongest Bragg peak is over half a perfect crystal's. Glassy ones have 0.15 to 0.4 of it, and some lie between.", "The hybrid's gaps of these glasses can miss those of real films by about 2 eV either way. Silica's is 9.9 eV against a measured 8.9 (Afanas'ev and Stesmans, 2000).", "The quick quench leaves defects in some films, such as molecules of water, or silicon with under four anions."], "against_photoemission": "This very pair wasn't compared. In the check's Al₂O₃ on monolayer WS₂, the barrier for holes is 0.32 eV above one group's measured value. This design may miss by another amount.", "this_stack": {"electron_barrier_ev": 1.955, "hole_barrier_ev": 3.823, "r2scan_gap_at_one_k_point_ev": 2.47}, "mean_of_all_stacks": {"electron_barrier_ev": 1.896, "hole_barrier_ev": 3.88, "percent_with_a_gap": 100.0}, "partly_crystallised": false, "strongest_bragg_peak_of_the_cations": 0.344, "closest_pair_across_without_hydrogen": {"atoms": "S–O", "angstrom": 3.0}, "hydrogens_on_no_anion": 0, "oxygens_with_two_or_more_hydrogens": 0, "silicons_with_under_four_anions": 0, "quench_ps": 13.8, "structure_from_learned_potential": {"lattice_angstrom": [[10.97, 0.0, 0.0], [-5.485, 9.5, 0.0], [0.0, 0.0, 26.964]], "sites_fractional": [["W", 0.1902, 0.6884, 0.062], ["S", 0.8569, 0.3558, 0.0037], ["S", 0.8553, 0.356, 0.1191], ["W", 0.3561, 0.0223, 0.0614], ["S", 0.0238, 0.6881, 0.0049], ["S", 0.0219, 0.6882, 0.1197], ["W", 0.1897, 0.1889, 0.0618], ["S", 0.8566, 0.8568, 0.0041], ["S", 0.8552, 0.8549, 0.1195], ["W", 0.3562, 0.522, 0.0612], ["S", 0.0227, 0.1889, 0.0039], ["S", 0.0224, 0.1892, 0.1197], ["W", 0.5221, 0.8548, 0.0606], ["S", 0.1889, 0.5214, 0.0037], ["S", 0.1901, 0.5217, 0.1196], ["W", 0.5227, 0.3554, 0.0613], ["S", 0.1884, 0.0216, 0.0038], ["S", 0.1897, 0.0225, 0.1197], ["W", 0.6895, 0.689, 0.061], ["S", 0.3558, 0.3551, 0.0034], ["S", 0.3573, 0.3566, 0.1193], ["W", 0.8561, 0.0221, 0.0617], ["S", 0.5227, 0.6878, 0.0028], ["S", 0.5234, 0.6896, 0.1184], ["W", 0.6894, 0.189, 0.0612], ["S", 0.3547, 0.8549, 0.0034], ["S", 0.3573, 0.8562, 0.1193], ["W", 0.8555, 0.5215, 0.0615], ["S", 0.5227, 0.1889, 0.0033], ["S", 0.5236, 0.1897, 0.1193], ["W", 0.0228, 0.8559, 0.0619], ["S", 0.6898, 0.522, 0.0033], ["S", 0.6889, 0.5224, 0.1189], ["W", 0.0226, 0.3557, 0.0618], ["S", 0.6906, 0.0228, 0.0032], ["S", 0.6877, 0.0206, 0.1184], ["O", 0.0969, 0.1027, 0.5662], ["O", 0.0799, 0.3538, 0.8382], ["O", 0.4196, 0.5609, 0.6309], ["O", 0.3057, 0.8316, 0.4702], ["Al", 0.3492, 0.7724, 0.5263], ["Al", 0.3651, 0.7757, 0.3383], ["Al", 0.5905, 0.376, 0.2892], ["O", 0.7356, 0.2275, 0.3678], ["Si", 0.4561, 0.327, 0.5179], ["O", 0.0838, 0.9507, 0.8422], ["O", 0.9145, 0.3526, 0.2968], ["Al", 0.2523, 0.394, 0.6405], ["Al", 0.4029, 0.5409, 0.5659], ["O", 0.8347, 0.795, 0.2963], ["O", 0.0462, 0.7039, 0.4471], ["O", 0.5814, 0.1746, 0.7989], ["Al", 0.6159, 0.0312, 0.5633], ["O", 0.5131, 0.2051, 0.307], ["O", 0.529, 0.3736, 0.7457], ["Al", 0.1506, 0.186, 0.2858], ["O", 0.9946, 0.3058, 0.7396], ["Al", 0.327, 0.0222, 0.5584], ["O", 0.0596, 0.5908, 0.7441], ["Si", 0.7571, 0.9304, 0.4817], ["O", 0.2174, 0.7071, 0.3757], ["O", 0.343, 0.7377, 0.7371], ["O", 0.9402, 0.6665, 0.6259], ["Al", 0.3617, 0.0582, 0.3187], ["O", 0.0019, 0.1715, 0.2469], ["O", 0.9914, 0.09, 0.3321], ["Al", 0.8511, 0.1942, 0.2654], ["O", 0.2541, 0.3546, 0.7703], ["O", 0.9463, 0.5074, 0.3785], ["O", 0.1914, 0.7755, 0.6734], ["Si", 0.2448, 0.4104, 0.8255], ["O", 0.6394, 0.5436, 0.66], ["O", 0.9012, 0.4417, 0.5635], ["O", 0.8131, 0.8585, 0.8551], ["O", 0.888, 0.4102, 0.663], ["Al", 0.6924, 0.3093, 0.8452], ["Al", 0.6271, 0.0503, 0.7773], ["Al", 0.9015, 0.5637, 0.7769], ["O", 0.1818, 0.8631, 0.7626], ["O", 0.4279, 0.1986, 0.5539], ["O", 0.5586, 0.4003, 0.2267], ["O", 0.6756, 0.203, 0.5412], ["O", 0.54, 0.1017, 0.4575], ["Si", 0.0847, 0.1992, 0.3783], ["O", 0.1195, 0.2278, 0.667], ["Al", 0.0296, 0.9449, 0.5292], ["Si", 0.9066, 0.2304, 0.4548], ["O", 0.2231, 0.3978, 0.5745], ["O", 0.6485, 0.7816, 0.4568], ["O", 0.4289, 0.9365, 0.559], ["Si", 0.6559, 0.245, 0.4843], ["Si", 0.4291, 0.4239, 0.2409], ["Si", 0.0629, 0.6678, 0.3903], ["O", 0.5654, 0.3606, 0.841], ["O", 0.496, 0.9235, 0.377], ["O", 0.1983, 0.9624, 0.5066], ["Al", 0.779, 0.306, 0.6012], ["O", 0.591, 0.3517, 0.4838], ["O", 0.31, 0.3052, 0.4957], ["Si", 0.4898, 0.2671, 0.7909], ["O", 0.5368, 0.8414, 0.6546], ["Al", 0.6157, 0.5487, 0.7241], ["O", 0.7358, 0.2547, 0.8977], ["O", 0.76, 0.4762, 0.3192], ["Al", 0.82, 0.9336, 0.3172], ["O", 0.9846, 0.7606, 0.5311], ["O", 0.7028, 0.8725, 0.3686], ["O", 0.1985, 0.0563, 0.3083], ["Al", 0.1532, 0.263, 0.5301], ["O", 0.6184, 0.0578, 0.7148], ["O", 0.2959, 0.3408, 0.8688], ["Si", 0.1359, 0.7894, 0.495], ["O", 0.4714, 0.606, 0.3908], ["O", 0.3504, 0.8973, 0.2942], ["Al", 0.9784, 0.6171, 0.5673], ["O", 0.1638, 0.7016, 0.5412], ["Al", 0.3765, 0.5069, 0.3398], ["Al", 0.1177, 0.2439, 0.7325], ["O", 0.419, 0.6694, 0.5285], ["Al", 0.8294, 0.6704, 0.3368], ["O", 0.4266, 0.5597, 0.219], ["Al", 0.1665, 0.1137, 0.6301], ["O", 0.8017, 0.1034, 0.8021], ["O", 0.0613, 0.0669, 0.7508], ["Al", 0.0359, 0.4498, 0.6991], ["O", 0.0048, 0.2444, 0.5001], ["O", 0.344, 0.2834, 0.6356], ["O", 0.9381, 0.7698, 0.9139], ["O", 0.7464, 0.0431, 0.3036], ["O", 0.784, 0.0618, 0.4402], ["O", 0.8486, 0.3965, 0.8074], ["O", 0.3308, 0.1458, 0.7927], ["O", 0.6633, 0.36, 0.6232], ["O", 0.0175, 0.7749, 0.3597], ["O", 0.8014, 0.839, 0.7547], ["O", 0.7324, 0.6552, 0.3888], ["O", 0.2089, 0.5073, 0.6773], ["O", 0.1168, 0.0911, 0.4081], ["O", 0.0086, 0.2738, 0.4055], ["O", 0.2765, 0.2845, 0.2417], ["O", 0.7979, 0.5662, 0.7277], ["O", 0.9146, 0.6833, 0.821], ["O", 0.346, 0.581, 0.8249], ["Al", 0.5254, 0.3975, 0.6213], ["O", 0.688, 0.9514, 0.5303], ["Si", 0.8368, 0.3793, 0.3422], ["O", 0.5119, 0.4611, 0.5582], ["O", 0.3014, 0.9969, 0.3822], ["Al", 0.169, 0.008, 0.7811], ["O", 0.2137, 0.3199, 0.3428], ["Al", 0.7611, 0.9157, 0.8037], ["Al", 0.4174, 0.6715, 0.6796], ["Si", 0.6339, 0.7201, 0.4012], ["Al", 0.1307, 0.9712, 0.3681], ["O", 0.3648, 0.6389, 0.307], ["O", 0.9069, 0.9442, 0.4907], ["Al", 0.912, 0.9503, 0.7093], ["Al", 0.933, 0.2892, 0.8016], ["Al", 0.4445, 0.6995, 0.7803], ["Al", 0.6836, 0.042, 0.3687], ["Al", 0.7947, 0.5138, 0.6619], ["Al", 0.0872, 0.8301, 0.645], ["O", 0.6954, 0.1082, 0.6207], ["Si", 0.6654, 0.997, 0.6691], ["O", 0.4778, 0.4552, 0.3029], ["Al", 0.4068, 0.9644, 0.4249], ["O", 0.578, 0.872, 0.7984], ["O", 0.7656, 0.1977, 0.2131], ["O", 0.0307, 0.9454, 0.6654], ["O", 0.8148, 0.0076, 0.6774], ["Si", 0.201, 0.7505, 0.731], ["O", 0.2134, 0.9763, 0.6088], ["O", 0.5075, 0.6321, 0.7315], ["O", 0.8151, 0.3084, 0.4615], ["Si", 0.922, 0.8024, 0.8565], ["H", 0.4031, 0.6071, 0.2452], ["H", 0.3531, 0.8826, 0.2592], ["H", 0.0283, 0.1963, 0.2124], ["H", 0.6968, 0.1138, 0.1968], ["H", 0.6665, 0.2047, 0.9228], ["H", 0.9832, 0.7158, 0.9209], ["H", 0.1089, 0.029, 0.8645], ["H", 0.3937, 0.3651, 0.8679]]}, "structure_after_r2scan": {"lattice_angstrom": [[10.97, 0.0, 0.0], [-5.485, 9.5, 0.0], [0.0, 0.0, 26.964]], "sites_fractional": [["W", 0.2289, 0.721, 0.0639], ["S", 0.8956, 0.3888, 0.0054], ["S", 0.8949, 0.3882, 0.1219], ["W", 0.3949, 0.0548, 0.0635], ["S", 0.0627, 0.7212, 0.0062], ["S", 0.0618, 0.7215, 0.122], ["W", 0.2286, 0.2214, 0.0636], ["S", 0.8954, 0.8895, 0.0056], ["S", 0.8947, 0.8881, 0.1219], ["W", 0.3952, 0.5549, 0.0634], ["S", 0.062, 0.222, 0.0055], ["S", 0.0618, 0.2219, 0.1218], ["W", 0.5616, 0.8876, 0.0629], ["S", 0.2284, 0.5548, 0.0053], ["S", 0.229, 0.5546, 0.122], ["W", 0.562, 0.3883, 0.0637], ["S", 0.2281, 0.0548, 0.0053], ["S", 0.2286, 0.0549, 0.1219], ["W", 0.7286, 0.7218, 0.0633], ["S", 0.3952, 0.3879, 0.0053], ["S", 0.3952, 0.3882, 0.1214], ["W", 0.8951, 0.0549, 0.0636], ["S", 0.5618, 0.7209, 0.0048], ["S", 0.5622, 0.7221, 0.1213], ["W", 0.7287, 0.2218, 0.0635], ["S", 0.3943, 0.8878, 0.0053], ["S", 0.396, 0.8885, 0.1217], ["W", 0.8947, 0.5545, 0.0638], ["S", 0.5614, 0.2215, 0.0054], ["S", 0.5618, 0.2213, 0.1217], ["W", 0.0616, 0.8886, 0.0637], ["S", 0.7283, 0.5545, 0.0054], ["S", 0.7282, 0.5552, 0.1219], ["W", 0.0619, 0.3889, 0.0636], ["S", 0.7288, 0.0551, 0.005], ["S", 0.7275, 0.0534, 0.121], ["O", 0.086, 0.0945, 0.5662], ["O", 0.0718, 0.349, 0.837], ["O", 0.4083, 0.5541, 0.63], ["O", 0.2959, 0.8247, 0.4696], ["Al", 0.3393, 0.7644, 0.5255], ["Al", 0.3518, 0.7632, 0.3374], ["Al", 0.5813, 0.3639, 0.2887], ["O", 0.7259, 0.218, 0.367], ["Si", 0.4455, 0.3181, 0.5172], ["O", 0.0725, 0.9416, 0.8421], ["O", 0.9157, 0.3478, 0.2998], ["Al", 0.2415, 0.3865, 0.6403], ["Al", 0.3921, 0.5325, 0.5653], ["O", 0.8255, 0.7863, 0.2953], ["O", 0.0365, 0.6997, 0.4465], ["O", 0.5717, 0.1658, 0.7988], ["Al", 0.6056, 0.0233, 0.5627], ["O", 0.5022, 0.1933, 0.3068], ["O", 0.5186, 0.3644, 0.746], ["Al", 0.1414, 0.1781, 0.2846], ["O", 0.9847, 0.2987, 0.7393], ["Al", 0.3169, 0.0143, 0.5583], ["O", 0.0497, 0.5848, 0.7429], ["Si", 0.7468, 0.9213, 0.4812], ["O", 0.2063, 0.6961, 0.3759], ["O", 0.3332, 0.7295, 0.736], ["O", 0.9297, 0.6586, 0.6254], ["Al", 0.3498, 0.0464, 0.3173], ["O", 0.9936, 0.1686, 0.2462], ["O", 0.9812, 0.0805, 0.331], ["Al", 0.8445, 0.1922, 0.2659], ["O", 0.246, 0.3495, 0.7693], ["O", 0.9337, 0.499, 0.3801], ["O", 0.1822, 0.7678, 0.672], ["Si", 0.2364, 0.4047, 0.8247], ["O", 0.6263, 0.5328, 0.6591], ["O", 0.8936, 0.4331, 0.5631], ["O", 0.802, 0.8489, 0.8553], ["O", 0.8772, 0.4023, 0.6626], ["Al", 0.6861, 0.3018, 0.8444], ["Al", 0.6187, 0.043, 0.7767], ["Al", 0.8911, 0.5574, 0.7756], ["O", 0.1738, 0.8576, 0.7613], ["O", 0.4175, 0.1907, 0.5538], ["O", 0.5509, 0.3907, 0.2266], ["O", 0.6653, 0.1945, 0.5403], ["O", 0.5296, 0.0927, 0.4561], ["Si", 0.0738, 0.1889, 0.3775], ["O", 0.1085, 0.22, 0.6667], ["Al", 0.0192, 0.9364, 0.5295], ["Si", 0.896, 0.2203, 0.4542], ["O", 0.2129, 0.3892, 0.574], ["O", 0.64, 0.773, 0.4555], ["O", 0.4183, 0.9283, 0.5586], ["Si", 0.6453, 0.2355, 0.4833], ["Si", 0.4226, 0.4165, 0.2405], ["Si", 0.0524, 0.6597, 0.3902], ["O", 0.5592, 0.3534, 0.8412], ["O", 0.4838, 0.9136, 0.3752], ["O", 0.1883, 0.9551, 0.5068], ["Al", 0.7706, 0.2984, 0.601], ["O", 0.58, 0.3423, 0.4829], ["O", 0.2989, 0.2955, 0.4949], ["Si", 0.4805, 0.2585, 0.7917], ["O", 0.527, 0.8348, 0.6539], ["Al", 0.6036, 0.538, 0.7232], ["O", 0.7511, 0.2516, 0.892], ["O", 0.7516, 0.4658, 0.3184], ["Al", 0.81, 0.9249, 0.3157], ["O", 0.9751, 0.7524, 0.5311], ["O", 0.6916, 0.8638, 0.367], ["O", 0.1875, 0.0463, 0.307], ["Al", 0.1426, 0.254, 0.5296], ["O", 0.6104, 0.0519, 0.7142], ["O", 0.2864, 0.3342, 0.868], ["Si", 0.1262, 0.7825, 0.4946], ["O", 0.4627, 0.5957, 0.3904], ["O", 0.3358, 0.8838, 0.2933], ["Al", 0.9696, 0.6085, 0.567], ["O", 0.1542, 0.6934, 0.5405], ["Al", 0.3666, 0.4951, 0.3397], ["Al", 0.1084, 0.238, 0.7324], ["O", 0.407, 0.6593, 0.5273], ["Al", 0.82, 0.6607, 0.3354], ["O", 0.426, 0.5558, 0.2193], ["Al", 0.1558, 0.1056, 0.6303], ["O", 0.7928, 0.0961, 0.8015], ["O", 0.0533, 0.0611, 0.7506], ["Al", 0.025, 0.4418, 0.6988], ["O", 0.9946, 0.236, 0.4997], ["O", 0.3333, 0.2752, 0.6355], ["O", 0.926, 0.7549, 0.9132], ["O", 0.7387, 0.0363, 0.3021], ["O", 0.7746, 0.0521, 0.4401], ["O", 0.8388, 0.3905, 0.8048], ["O", 0.321, 0.1381, 0.7945], ["O", 0.6536, 0.352, 0.6217], ["O", 0.0079, 0.7653, 0.3583], ["O", 0.7931, 0.8342, 0.7549], ["O", 0.7246, 0.6476, 0.3875], ["O", 0.1975, 0.4988, 0.6769], ["O", 0.1043, 0.0794, 0.4072], ["O", 0.9985, 0.2641, 0.4049], ["O", 0.2684, 0.2788, 0.2411], ["O", 0.7867, 0.559, 0.7264], ["O", 0.9045, 0.6771, 0.8194], ["O", 0.3379, 0.5752, 0.8244], ["Al", 0.514, 0.3865, 0.6203], ["O", 0.6747, 0.9412, 0.5294], ["Si", 0.8291, 0.3714, 0.3426], ["O", 0.5004, 0.4519, 0.5575], ["O", 0.29, 0.9872, 0.3811], ["Al", 0.1596, 0.001, 0.7814], ["O", 0.2041, 0.3091, 0.3423], ["Al", 0.7523, 0.9094, 0.8041], ["Al", 0.4084, 0.6648, 0.679], ["Si", 0.6252, 0.7118, 0.4], ["Al", 0.1194, 0.9611, 0.3668], ["O", 0.3515, 0.6252, 0.3072], ["O", 0.8959, 0.9346, 0.4913], ["Al", 0.903, 0.9446, 0.7095], ["Al", 0.9227, 0.2824, 0.8017], ["Al", 0.4357, 0.6925, 0.7794], ["Al", 0.6709, 0.0322, 0.366], ["Al", 0.7833, 0.5053, 0.661], ["Al", 0.0767, 0.8226, 0.6447], ["O", 0.6864, 0.1008, 0.62], ["Si", 0.6565, 0.9901, 0.6685], ["O", 0.4696, 0.4448, 0.3029], ["Al", 0.3963, 0.9557, 0.4235], ["O", 0.5688, 0.8651, 0.7975], ["O", 0.7513, 0.2099, 0.2187], ["O", 0.0206, 0.9375, 0.6654], ["O", 0.8058, 0.9999, 0.6764], ["Si", 0.1917, 0.7437, 0.7298], ["O", 0.2029, 0.9686, 0.6084], ["O", 0.4981, 0.6244, 0.7304], ["O", 0.8044, 0.2988, 0.4604], ["Si", 0.9114, 0.7932, 0.8564], ["H", 0.3961, 0.5998, 0.2446], ["H", 0.315, 0.8573, 0.259], ["H", 0.0247, 0.1988, 0.2124], ["H", 0.6707, 0.1327, 0.2038], ["H", 0.7035, 0.1897, 0.9191], ["H", 0.9744, 0.7033, 0.9187], ["H", 0.1031, 0.0183, 0.8656], ["H", 0.3844, 0.3598, 0.8686]]}, "definitions": "The barrier for holes is the channel's valence edge less the insulator's, and that for electrons is the insulator's conduction edge less the channel's. By our own rule, the glass's valence edge passes over one filled level for every 20 anions, which in oxides usually puts it 0.2 to 0.7 eV under the highest, and with nitrogen can put it further. Its conduction edge passes over up to as many empty levels that are spread over fewer than ten atoms.", "run_times": ["r²SCAN and HSE06 on the channel in our DFT code, 2 runs (3 to 12 atoms): 22 to 28 s each on 16 vCPUs (AMD EPYC, Intel Xeon).", "melt, quench and vibrations of the glass with PET-MAD, 6 runs (122 atoms): 1,939 to 2,261 s each on 4 vCPUs (AMD EPYC, Intel Xeon).", "r²SCAN relaxation of the glass in our DFT code, 6 runs (122 atoms): 97 to 336 s each on 16 vCPUs (AMD EPYC, Intel Xeon).", "levels of the glass in our DFT code, once with HSE06 and twice with dielectric-dependent PBE0, 6 runs (122 atoms): 254 to 381 s each on 16 vCPUs (Intel Xeon).", "melt and quench of the film with PET-MAD, 16 runs (147 atoms): 2,359 to 2,968 s each on 4 vCPUs (AMD EPYC).", "relaxation of the sheet on the film with PET-MAD and D3, 16 runs (183 atoms): 228 to 1,044 s each on 4 vCPUs (AMD EPYC, Intel Xeon).", "r²SCAN+rVV10 relaxation of the stack in our DFT code, 16 runs (183 atoms): 60 to 140 s each on 16 vCPUs (AMD EPYC, Intel Xeon)."]}